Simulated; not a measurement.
{"formula": "Ga2Se5", "space_group": "I4/m", "property": "phonon spectrum", "method": {"name": "harmonic phonons by finite displacements in r²SCAN+rVV10", "program": "The DFT code for the forces and phonopy 4.13 for the interpolation, with our own scripts for the force constants and sums", "known_error": "In our tests of r²SCAN on insulators without moments, the highest optical frequency at Γ, without any longitudinal shift, was typically 1.3% from the measured one (91 crystals) and the entropy at 298 K 1.2% (62), with nine in ten within about 6 and 4%, but one soft polar mode was 30% too low."}, "notes": ["The force constants are from frozen waves at 4 distinct wavevectors, on a superlattice that is at least 12 Å across.", "The LO–TO splitting is from Born charges and ε∞ found by perturbation theory with r²SCAN.", "The sums over the modes are given whether or not the crystal survives to each temperature, and leave out anharmonicity and thermal expansion.", "An instability between the calculated wavevectors could be missed, as could a weak one to a uniform strain.", "The Debye temperature is that of a Debye spectrum with the same mean frequency, and can lie far from the usual one, which rests on the sound waves.", "The dispersion's lines are in the reciprocal axes of the conventional cell, and run from Γ up to the wave that doubles the primitive cell. A point with * is interpolated, which is least sure for the lowest branches, and can make a real mode imaginary. At ζ = 0 the longitudinal modes have their shift for that direction.", "Wavevectors q are in the reciprocal axes of the conventional cell.", "The remaining notes are on the crystal's structure and ground state.", "The gap in r²SCAN+rVV10 is typically 20 to 30% too narrow, by our tests."], "caution": "The crystal's structure or ground state is in some doubt; see the notes after the results.", "values": {"has_imaginary_modes": false, "highest_frequency_cm-1": 298, "optical_frequencies_at_gamma_cm-1": [83, 83, 99, 99, 118, 118, 131, 133, 134, 162, 171, 206, 213, 213, 237, 239, 239, 292], "frequencies_at_zone_boundary_cm-1": {"q = (1/2, 0, 1/2)": [45, 51, 73, 81, 81, 85, 103, 105, 116, 131, 137, 148, 149, 192, 196, 212, 219, 247, 257, 265, 275], "q = (1/2, 1/2, 0)": [51, 51, 63, 74, 77, 84, 88, 102, 133, 145, 150, 156, 170, 172, 205, 215, 221, 233, 250, 267, 282], "q = (0, 0, 1)": [53, 53, 75, 75, 80, 80, 80, 121, 126, 129, 129, 140, 167, 187, 208, 208, 212, 239, 258, 258, 298]}, "dispersion_cm-1": {"(ζ, 0, 0)": {"ζ = 0": [0, 0, 0, 83, 83, 99, 105, 118, 131, 133, 134, 162, 169, 171, 206, 213, 213, 237, 239, 262, 292], "ζ = 1/4*": [24, 28, 39, 77, 85, 93, 95, 114, 130, 133, 140, 155, 172, 174, 206, 211, 216, 237, 243, 265, 290], "ζ = 1/2*": [43, 51, 61, 71, 78, 82, 88, 116, 129, 130, 143, 152, 174, 177, 207, 208, 218, 236, 249, 268, 288], "ζ = 3/4*": [52, 62, 66, 72, 74, 78, 85, 122, 124, 130, 135, 146, 169, 183, 207, 210, 213, 238, 255, 263, 293], "ζ = 1": [53, 53, 75, 75, 80, 80, 80, 121, 126, 129, 129, 140, 167, 187, 208, 208, 212, 239, 258, 258, 298]}, "(ζ, ζ, 0)": {"ζ = 0": [0, 0, 0, 83, 83, 99, 105, 118, 131, 133, 134, 162, 169, 171, 206, 213, 213, 237, 239, 262, 292], "ζ = 1/8*": [20, 21, 26, 82, 83, 94, 100, 114, 133, 136, 137, 162, 169, 171, 206, 213, 214, 237, 241, 262, 291], "ζ = 1/4*": [37, 37, 49, 78, 82, 84, 91, 109, 134, 142, 143, 162, 169, 171, 206, 213, 217, 236, 246, 263, 287], "ζ = 3/8*": [47, 47, 62, 75, 77, 83, 87, 104, 133, 145, 147, 159, 170, 171, 205, 214, 219, 234, 249, 265, 284], "ζ = 1/2": [51, 51, 63, 74, 77, 84, 88, 102, 133, 145, 150, 156, 170, 172, 205, 215, 221, 233, 250, 267, 282]}, "(0, 0, ζ)": {"ζ = 0": [0, 0, 0, 83, 83, 99, 99, 118, 118, 131, 134, 138, 162, 171, 206, 213, 213, 239, 239, 271, 292], "ζ = 1/4*": [21, 21, 53, 81, 81, 100, 100, 115, 115, 124, 133, 141, 142, 188, 203, 213, 213, 242, 242, 275, 287], "ζ = 1/2*": [38, 38, 74, 74, 95, 99, 102, 102, 114, 114, 132, 134, 147, 198, 200, 211, 211, 248, 248, 271, 284], "ζ = 3/4*": [49, 49, 68, 68, 83, 94, 94, 116, 122, 122, 127, 138, 159, 192, 208, 209, 209, 251, 255, 255, 293], "ζ = 1": [53, 53, 75, 75, 80, 80, 80, 121, 126, 129, 129, 140, 167, 187, 208, 208, 212, 239, 258, 258, 298]}}, "density_of_states": {"bin_width_cm-1": 20, "percent_of_modes": [0, 2, 8, 11, 12, 5, 11, 11, 3, 6, 12, 2, 9, 5, 3]}, "mean_frequency_cm-1": 151, "mean_frequency_by_element_cm-1": {"Ga": 173, "Se": 142}, "debye_temperature_of_the_mean_frequency_K": 289, "widest_gap_cm-1": 12, "branch_groups": [{"branches": 17, "range_cm-1": [0, 221], "kinetic_energy_percent": {"Se": 78, "Ga": 22}}, {"branches": 4, "range_cm-1": [233, 298], "kinetic_energy_percent": {"Ga": 57, "Se": 43}}], "zero_point_energy_meV_per_atom": 28.1, "vibrational_free_energy_meV_per_atom": {"50 K": 27, "100 K": 22, "200 K": 0, "298 K": -33, "600 K": -178, "1000 K": -430}, "vibrational_entropy_J_per_K_mol_atoms": {"50 K": 5.0, "100 K": 13.9, "200 K": 27.7, "298 K": 36.9, "600 K": 53.9, "1000 K": 66.5}, "isochoric_heat_capacity_J_per_K_mol_atoms": {"50 K": 8.9, "100 K": 16.9, "200 K": 22.3, "298 K": 23.7, "600 K": 24.6, "1000 K": 24.8}, "isochoric_specific_heat_at_298_K_J_per_g_K": 0.31, "mean_on_site_force_constant_N_per_m": {"Ga": 153, "Se": 113}, "rms_displacement_along_one_axis_at_298_K_Å": {"Ga": 0.106, "Se": 0.105}, "rms_displacement_along_one_axis_at_0_K_Å": {"Ga": 0.045, "Se": 0.044}, "rms_displacement_by_axis_at_298_K_Å": {"Ga": {"c": 0.085, "perpendicular to c": 0.114}, "Se": {"c": 0.097, "perpendicular to c": 0.109}}}, "structure": {"cell": {"a": 7.283, "c": 6.425}, "sites": [["Ga", "4d", 0, 0.5, 0.25], ["Se", "2a", 0, 0, 0], ["Se", "8h", 0.1752, 0.3214, 0]], "relaxed_in": "r²SCAN+rVV10", "starting_structure": "a calculated one from the Alexandria database"}, "ground_state": {"method": "r²SCAN+rVV10", "program": "dft", "energy_above_hull_meV_per_atom": 39, "magnetic_order": "none"}, "notes_on_the_results": {"notes": ["The optical frequencies at Γ are without the shift of the longitudinal modes, which takes none above the highest.", "The zone's boundary is listed only where a wave doubles the cell. The softest mode there has 76% of its kinetic energy on Se and 24% on Ga, and moves the atoms mostly perpendicular to c. Se moves furthest.", "The remaining notes are on the crystal's structure and ground state.", "Another structure of this formula, one from OQMD in space group C2/m, lies 6 meV per atom below the crystal."]}, "run_times": {"this_property": ["r²SCAN+rVV10 single point (7 atoms, 6×6×6 k-mesh): 14 s on 4 vCPUs (AMD EPYC).", "r²SCAN+rVV10 single point, 31 runs: from 9 s (7 atoms, 6×6×6 k-mesh) to 23 s (14 atoms, 108 k-points) on 16 vCPUs (AMD EPYC), summing to 9.1 min.", "r²SCAN DFPT permittivity and Born charges with their ground state (7 atoms, 96 k-points, further k-points of its own for the field's response): 27 s on 16 vCPUs (AMD EPYC).", "phonopy, phonon spectrum and thermal properties from given force constants (7 atoms): 2 s on 4 vCPUs (Intel Xeon).", "phonopy, phonon density of states from given force constants (7 atoms): 2 s on 4 vCPUs (Intel Xeon).", "phonopy, phonon dispersion from given force constants (7 atoms): 1 s on 4 vCPUs (Intel Xeon).", "Together these used 2.6 vCPU-hours."]}}